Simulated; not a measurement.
{"formula": "Na2Au2Zn", "space_group": "Immm", "property": "Mössbauer parameters", "of": {"nucleus": "197Au"}, "method": {"name": "r²SCAN", "program": "dft", "known_error": "Those of linear gold(I) were 11 to 38% too small, and those of square-planar gold(III) up to 1.9 mm/s off, most of all where the measured one is near zero."}, "notes": ["Spin–orbit coupling is left out, which can move the gradients at and beside Au. In our tests it moved some heavy elements' by next to nothing, and Bi's in Bi₂Se₃ by over half.", "The line was fitted to shifts from −1.47 to +2.45 mm/s, so one outside that range may be further off."], "structure": {"cell": {"a": 4.328, "b": 5.514, "c": 9}, "sites": [["Na", "4i", 0, 0, 0.3036], ["Au", "4g", 0, 0.2566, 0], ["Zn", "2b", 0, 0.5, 0.5]], "relaxed_in": "r²SCAN", "starting_structure": "a calculated one from the Alexandria database"}, "values": {"sites": {"Au": {"isomer_shift_mm_per_s": null, "quadrupole_splitting_mm_per_s": -3.89, "Vzz_1e21_V_per_m2": -34.1, "asymmetry": 0.68, "Vzz_axis": "along b (towards a neighbouring Au)"}}}, "ground_state": {"method": "r²SCAN", "program": "dft", "energy_above_hull_meV_per_atom": 4, "magnetic_order": "none"}, "notes_on_the_results": {"notes": ["The parameters are for atoms at rest. Velocities are for the γ ray of 77.3 keV. The splitting has the sign of eQVzz, for the ground level's tabulated quadrupole moment Q of +547 mb (Stone, IAEA, INDC(NDS)-0833, 2021).", "At Au the isomer shift comes out as +4.47 mm/s.", "By Löwdin's projections in the DFT code, Au's d orbitals hold 9.82 electrons, and dxy + dx²−y² − (dxz + dyz)/2 − dz² is +0.07, with z along the axis of Vzz. These counts move charge from anions to cations, so they compare only between sites with like neighbours, and to about 0.03 electron. A positive imbalance makes Vzz more positive, but uneven p orbitals, which aren't counted, often outweigh it.", "The isomer shift is against a source in Pt, from the density at the nucleus by a straight line that is fitted to the measured shifts of 12 sites. It misses those by nearly a fifth of their range, so the shift isn't given as a value."]}, "run_times": {"this_property": ["r²SCAN single point with electric field gradients (5 atoms, 3,645 k-points): 54 s on 4 vCPUs (Intel Xeon).", "r²SCAN single point with electric field gradients on a coarser k-mesh as a check (5 atoms, 1,944 k-points): 17 s on 4 vCPUs (Intel Xeon).", "r²SCAN single point (5 atoms, 864 k-points): 32 s on 4 vCPUs (Intel Xeon).", "Together these used 6.9 vCPU-minutes."]}}